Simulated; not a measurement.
{"formula": "CuMg2InS4", "space_group": "I-42m", "property": "pair of antisites", "of": {"defect": "Cu and Mg on each other's sites", "charge": 0}, "method": {"name": "r²SCAN supercell, relaxed in a fixed cell", "program": "dft", "known_error": "It wasn't checked against measurement; in our tests larger cells changed it by up to 0.52 eV, and may change it by more where the two atoms aren't neighbours or leave their sites."}, "notes": ["Two nearby atoms of unlike elements, from among Cu, In and Mg, were exchanged in a supercell of 64 atoms that repeats every 11.2 Å, and all atoms were relaxed in the fixed cell.", "Only the neutral defect was calculated, though in a crystal with a gap a charged one may cost less.", "The remaining notes are on the crystal's structure and ground state.", "r²SCAN puts Cu's and Ag's filled d levels too high, so such a compound's gap is typically 0.6 to 1.1 eV too narrow, and can close."], "structure": {"cell": {"a": 5.609, "c": 11.159}, "sites": [["Cu", "2a", 0, 0, 0], ["Mg", "4d", 0, 0.5, 0.25], ["In", "2b", 0, 0, 0.5], ["S", "8i", 0.2385, 0.2385, 0.1223]], "relaxed_in": "r²SCAN", "starting_structure": "a calculated one, made by putting other elements into a structure from the Materials Project or the Crystallography Open Database and relaxing it with the learned potential PET-OMat"}, "values": {"energy_to_exchange_two_nearby_atoms_eV": 0.27}, "ground_state": {"method": "r²SCAN", "program": "dft", "energy_above_hull_meV_per_atom": 28, "magnetic_order": "none"}, "notes_on_the_results": {"notes": ["The cheapest pair is Cu–Mg (3.96 Å), whose exchange takes 0.27 eV.", "The mean distance to the atoms that were nearest to each site goes from 2.33 to 2.44 Å with Mg on Cu's site (4 S) and from 2.44 to 2.33 Å with Cu on Mg's site (4 S).", "The crystal's gap in r²SCAN is 1.53 eV, and the swap leaves 2.0 electrons in it, about 0.3 eV above the valence band. Further filled levels lie up to about 0.3 eV above the valence band.", "A learned potential (PET-OMat) gave DFT its first guesses, and found no other low minimum by pushing the atoms around this pair, leaving aside any in which it goes back. Also relaxed: In–Mg (3.96 Å), 0.02 eV higher; Cu–In (3.97 Å), 1.03 eV higher."]}, "run_times": {"this_property": ["The learned potential PET-OMat, relaxations of a supercell with an antisite pair (64 atoms, 3 defect positions): 20 s on 16 vCPUs (AMD EPYC).", "r²SCAN relaxation in a fixed cell, 4 runs (64 atoms, 9 k-points): from 19 s (4 steps) to 43 s (5 steps) on 16 vCPUs, summing to 2.0 min.", "r²SCAN single point, 8 runs (64 atoms): from 21 s (16 k-points) to 77 s (9 k-points, spin-polarised) on 16 vCPUs, summing to 6.3 min.", "r²SCAN single point, 2 runs (8 atoms): 6 s (72 k-points) and 8 s (128 k-points) on 4 vCPUs (Intel Xeon).", "Together these used 2.3 vCPU-hours.", "Its runs, timed or not, include those on the perfect crystal."]}}